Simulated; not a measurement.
{"formula": "SrZrSb2", "space_group": "R3m", "property": "Mössbauer parameters", "of": {"nucleus": "121Sb"}, "method": {"name": "r²SCAN+rVV10", "program": "dft", "known_error": "In our tests its isomer shifts missed 16 measured ones by 0.5 mm/s on average, and its quadrupole couplings missed 83 measured ones of various elements, three of them Sb's, by 10% in the median."}, "notes": ["The parameters are for atoms at rest. Velocities are for the γ ray of 37.13 keV. The coupling is eQVzz, for the ground level's tabulated quadrupole moment Q of −543 mb (Stone, IAEA, INDC(NDS)-0833, 2021). A site's number counts its element's sites in the structure's order.", "The isomer shift is against InSb, from the density at the nucleus by a straight line that is fitted to the measured shifts of 16 sites. In our tests that line put InSb itself at +0.47 mm/s, and not at zero. How well it ranks similar crystals hasn't been tested.", "Spin–orbit coupling is left out, which can move the gradients at and beside Sb. In our tests it moved some heavy elements' by next to nothing, and Bi's in Bi₂Se₃ by over half."], "caution": "Some of these results are doubtful; see the notes after them.", "values": {"sites": {"Sb1": {"isomer_shift_mm_per_s": 1.11, "quadrupole_coupling_mm_per_s": 0.24, "Vzz_1e21_V_per_m2": -0.54, "asymmetry": 0, "Vzz_axis": "along c"}, "Sb2": {"isomer_shift_mm_per_s": 1.04, "quadrupole_coupling_mm_per_s": 1.01, "Vzz_1e21_V_per_m2": -2.3, "asymmetry": 0, "Vzz_axis": "along c"}}, "mean_isomer_shift_mm_per_s": 1.08}, "structure": {"cell": {"a": 4.256, "c": 23.2}, "sites": [["Sr", "3a", 0, 0, 0], ["Zr", "3a", 0, 0, 0.1704], ["Sb", "3a", 0, 0, 0.5729], ["Sb", "3a", 0, 0, 0.7646]], "relaxed_in": "r²SCAN+rVV10", "starting_structure": "a calculated one from the Alexandria database"}, "ground_state": {"method": "r²SCAN+rVV10", "program": "dft", "energy_above_hull_meV_per_atom": 58, "magnetic_order": "none"}, "notes_on_the_results": {"notes": ["At Sb1, a coarser mesh of k-points changes the quadrupole coupling by 0.01 mm/s.", "By Löwdin's projections, Sb1's valence shell holds 1.52 s and 3.88 p electrons, of which the p orbital along the axis of Vzz holds 1.29 electrons, and the two across it 1.29 each on average; Sb2's valence shell holds 1.54 s and 3.86 p electrons, of which the p orbital along the axis of Vzz holds 1.31 electrons, and the two across it 1.28 each on average. These counts move charge from anions to cations, so they compare only between sites with like neighbours, and to about 0.03 electron. In our tests an imbalance of under 0.2 electron followed the gradient poorly. In a few test crystals an s electron was worth about −19 mm/s of shift, and a p electron +1.", "The remaining notes are on the crystal's structure and ground state.", "The crystal lies 58 meV per atom above another structure of this formula, one from Alexandria in space group R-3m."]}, "run_times": {"this_property": ["r²SCAN+rVV10 single point with electric field gradients, 2 runs (4 atoms): 16 s (8,788 k-points) and 28 s (4,000 k-points) on 16 vCPUs.", "r²SCAN+rVV10 single point (4 atoms, 2,048 k-points): 61 s on 4 vCPUs (Intel Xeon).", "Together these used 16 vCPU-minutes."]}}